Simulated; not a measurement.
{"material": "an amorphous solid of 80.0% TeO₂, 20.0% WO₃ by moles", "nominal_atomic_percent": {"O": 68.75, "Te": 25.0, "W": 6.25}, "how_its_cells_were_made": "The learned potential PET-MAD-S 1.6 cooled 6 melts of about 100 atoms (starting temperature 2700 to 3100 K) at 59 to 68 K/ps, with its pressure corrected to DFT's, to 45% of their starting temperature, and then to 300 K in a few ps. VASP, in r²SCAN+rVV10 without spin, then relaxed each glass's atoms and volume at 0 K. Springs kept the hot anions from pairing. So fast a quench leaves more disorder than a real glass has, and the composition may really crystallise or unmix.", "cells": 6, "density": {"method": "The volume that VASP's r²SCAN+rVV10 gave after the learned potential's quench.", "known_error": "It was 4% from the measured density (root mean square) in 45 oxide glasses and dense films.", "g_per_cm3": 5.9}, "thermal_conductivity": {"method": "Calculated by the harmonic theory of Allen and Feldman, in r²SCAN+rVV10 without spin, by our plane-wave PAW DFT code. That relaxed each cell's atoms again at its volume, to 0.003 eV/Å, and found its force constants by perturbation theory, at 500 eV and Γ. They were interpolated to 4×4×4 wavevectors, with the long-ranged forces of the Born charges. A mode's diffusivity sums its couplings to the others by the heat flux, and we gave that sum's delta function a Gaussian's standard deviation of 0.93 to 0.97 meV, which is four spacings of the lower half of the modes. The modes have Bose–Einstein statistics, and the structure is frozen at every temperature. Anharmonicity, the long free paths of sound waves, any electrons' heat and a film's interfaces are left out.", "known_error": "It usually reads low, and it failed its check on films. For about 55 bulk oxide glasses at room temperature, it gave a median 0.8 of the measured value, and 0.65 to 1.1 for eight in ten. About a quarter of those were measured as diffusivities, which we multiplied by our own heat capacities. For 19 oxide and nitride films the median was 0.8 too, but that range was 0.5 to 1.6, and it predicted the changes between one laboratory's films no better than assuming none. In–Zn and In–Ga–Zn oxides read 0.45 to 0.75, and no oxide of Hf or Zr could be checked. Other temperatures are nearly unchecked, and the cold values can be much lower still, as Si₃N₄'s was at 100 K.", "numerical_tests": "In tests on three to fourteen oxide cells each, other k-points, a higher cutoff or HSE06 moved the value at 300 K by under 2%. Twice the atoms moved Al₂O₃'s by 2%, and SiO₂'s by −1 ± 8%. VASP's force constants, with our own sum, agreed within 3% in two cells.", "cautions": ["Some of these results are doubtful; see the notes after them."], "at_300_k_w_per_m_k": 0.502, "its_standard_error_over_the_cells": 0.01, "by_cell_at_300_k_w_per_m_k": {"1": 0.51, "2": 0.453, "3": 0.532, "4": 0.549, "5": 0.472, "6": 0.495}, "thermal_diffusivity_at_300_k_mm2_per_s": 0.241, "by_temperature_w_per_m_k": {"100 K": 0.29, "150 K": 0.37, "200 K": 0.427, "250 K": 0.47, "300 K": 0.502, "400 K": 0.543, "500 K": 0.568, "600 K": 0.583}, "notes_on_the_results": {"cautions": ["In cells 4 and 5, some interpolated modes away from Γ are imaginary, and are left out."]}}, "minimum_thermal_conductivity": {"method": "Cahill and Pohl's formula, for comparison, with the speeds of sound from Voigt's averages of VASP's r²SCAN+rVV10 elastic constants. For those a learned potential proposed how the ions follow a strain.", "known_error": "For about 75 oxides and nitrides, the value at 300 K was a median 1.0 times the measured one, and 0.7 to 1.6 for eight in ten. Such cells' Young's moduli average about a fifth under the measured ones, so the speeds are probably a tenth low.", "longitudinal_and_transverse_speeds_km_per_s": [3.18, 1.79], "at_300_k_w_per_m_k": 0.59, "at_high_temperature_w_per_m_k": 0.61}, "thermodynamics": {"method": "Our harmonic sums over the same r²SCAN+rVV10 modes of our DFT code, at constant volume.", "known_error": "They weren't checked against measurements. They leave out anharmonicity, expansion, the glass transition and the configurational entropy.", "heat_capacity_j_per_g_k": {"100 K": 0.172, "150 K": 0.239, "200 K": 0.288, "250 K": 0.325, "300 K": 0.353, "400 K": 0.389, "500 K": 0.41, "600 K": 0.423}, "vibrational_entropy_at_300_k_j_per_k_and_mole_of_atoms": 23.3, "zero_point_energy_mev_per_atom": 64.8}, "vibrations": {"method": "Our sums over the same harmonic r²SCAN+rVV10 modes and Allen–Feldman diffusivities of our DFT code, with the cells pooled. A participation ratio is 1 where all atoms share a mode's energy equally.", "known_error": "They weren't checked against measurements. In four cells of various glasses, VASP's wavenumbers agreed within about 5 cm⁻¹ (root mean square). So small a cell describes the lowest band poorly, and overstates a localised mode's participation ratio.", "columns": ["per cent of the modes", "their mean diffusivity in mm²/s", "per cent of the conductivity at 300 K", "their mean participation ratio at Γ", "per cent of the infrared intensity at Γ, by the Born charges of every cell"], "by_wavenumber_per_cm": {"0 to 100": [15.3, 0.389, 31.9, 0.28, 2.6], "100 to 200": [19.6, 0.231, 23.4, 0.37, 8.4], "200 to 300": [17.0, 0.211, 17.2, 0.35, 13.7], "300 to 400": [13.3, 0.198, 11.3, 0.29, 12.6], "400 to 500": [9.3, 0.121, 4.2, 0.15, 9.0], "500 to 600": [5.4, 0.12, 2.0, 0.1, 16.4], "600 to 700": [8.2, 0.24, 5.0, 0.19, 21.8], "700 to 800": [6.5, 0.296, 3.9, 0.19, 9.8], "800 to 900": [3.6, 0.171, 1.0, 0.11, 4.6], "900 to 1000": [1.7, 0.014, 0.0, 0.04, 1.0], "1000 to 1100": [0.2, 0.004, 0.0, 0.01, 0.1]}}, "dielectric_response": {"method": "Perturbation theory in r²SCAN+rVV10 by our DFT code, on a shifted 2×2×2 mesh, with the ions' part from the harmonic modes at Γ. One soft mode can dominate that part in a cell, so these are medians over every cell.", "known_error": "These weren't themselves checked against measurements. In 356 oxide cells both constants were a median 2% above those of a method in VASP, whose static constant erred by about 25% against measured oxides. That one was 1.6 to 1.8 times too high for five of nine films with much La or Zr, and only 0.4 to 0.6 of the four highest measured constants, those of Nb₂O₅, SrTa₂O₆, LaLuO₃ and a bismuth borate.", "electronic_dielectric_constant": 4.56, "static_dielectric_constant": 26.2, "mean_born_charges_e": {"O": -2.21, "Te": 4.62, "W": 5.81}}, "run_times": ["r²SCAN+rVV10 relaxation, perturbation theory with a field and Allen–Feldman sums in our DFT code, 6 runs (99 to 103 atoms): 722 to 856 s each on 16 vCPUs (AMD EPYC)."]}